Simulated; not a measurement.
{"formula": "Na3AuO3", "space_group": "P4_2/mnm", "property": "orbital make-up of the electronic states", "method": {"name": "r²SCAN, with Löwdin's projections of the states", "program": "our DFT code", "known_error": "In our tests on 61 crystals, our DFT code and VASP agreed within 0.05 eV on a centre and 1 point on a share nine times in ten, but another choice of orbitals often changes a share by 10 to 60% of itself, and typically moves a centre by 0.1 eV, or by 0.3 for an early metal's d and 0.7 for a metal's p."}, "notes": ["Our DFT code projects the states on free atoms' orbitals, made orthogonal by Löwdin's method, and our own script averages over energy, so counts and shares are approximate.", "A shell's centre is the mean energy of the middle 80% of its filled states, over all its element's atoms, and its marks are the means around their 10% and 90% points. Its count includes its share of the bonds, so a formally empty shell has one too.", "What a shell has below the lowest energy that is counted, as in the 2s bands of N, O and F, is left out, so its count can be short.", "Energies are from the valence-band top, and states are counted down to −12 eV. A shell may have gaps between its marks, so its centre is a mean and needn't be a level. Weight in a distant band can pull a mark far out, and the centre too.", "The shares of the highest filled and the lowest empty state are means over any states that are degenerate with them. Those within 0.3 eV can differ, since a flatter band nearby can outweigh that state.", "The rest of the states lies in shells that aren't named, such as most elements' outer s, or in no orbital, as between the atoms. Most metals' empty p shells aren't projected on, so their neighbours' counts and shares take in part of that weight.", "These states are calculated without spin–orbit coupling, which would split Au 5d.", "The remaining notes are on the crystal's structure and ground state.", "In our tests on compounds of Rh, Ir, Pd, Pt or Au with oxygen or a halogen, the gap in r²SCAN was typically 30 to 50% narrower than HSE06's, which may itself be too wide."], "values": {"filled_shells": {"Au 5d": {"electrons_per_atom": 8.8, "centre_eV": -4.16, "lower_mark_eV": -6.0, "upper_mark_eV": -0.9}, "O 2p": {"electrons_per_atom": 5.1, "centre_eV": -1.98, "lower_mark_eV": -5.3, "upper_mark_eV": -0.3}}, "shares_within_0.3_eV_of_the_valence_band_top_percent": {"O 2p": 77, "Au 5d": 20, "the rest": 3}, "shares_within_0.3_eV_of_the_conduction_band_bottom_percent": {"O 2p": 51, "Au 5d": 38, "the rest": 11}, "shares_of_the_highest_filled_state_percent": {"O 2p": 77, "Au 5d": 20, "the rest": 3}, "shares_of_the_lowest_empty_state_percent": {"O 2p": 51, "Au 5d": 39, "the rest": 9}}, "structure": {"cell": {"a": 9.342, "c": 4.524}, "sites": [["Na", "4f", 0.1446, 0.1446, 0], ["Na", "8i", 0.1238, 0.6214, 0], ["Au", "4f", 0.3828, 0.3828, 0], ["O", "4g", 0.3969, 0.6031, 0], ["O", "8i", 0.17, 0.3845, 0]], "relaxed_in": "r²SCAN", "starting_structure": "a calculated one from the Materials Project"}, "ground_state": {"method": "r²SCAN", "program": "our DFT code", "energy_above_hull_meV_per_atom": 0, "magnetic_order": "none"}, "run_times": {"this_property": ["Our DFT code, r²SCAN single point with density of states (28 atoms, 54 k-points, 432-point k-mesh for the density of states): 41 s on 16 vCPUs (Intel Xeon)."]}}